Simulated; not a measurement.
{"material": "amorphous Ge₃₆Si₁₇As₁₆Te₃₁", "nominal_atomic_percent": {"As": 16.0, "Ge": 36.0, "Si": 17.0, "Te": 31.0}, "how_its_cells_were_made": "A learned potential (a NEP) cooled 6 melts of about 100 atoms (starting temperature 1200 K) at 0.7 K/ps, under 0.3 GPa, and another, PET-MAD, annealed them. VASP, in r²SCAN+rVV10 without spin, then relaxed each glass's atoms and volume at 0 K. The melts were cooled under a load, which was chosen to bring six trial glasses near their measured densities. So fast a quench leaves more disorder than a real glass has, and the composition may really crystallise or unmix.", "cell": "Number 6 of 6. One cell's values scatter about the glass's.", "atoms_in_the_cell": {"As": 16, "Ge": 36, "Si": 17, "Te": 31}, "structure": {"method": "A learned potential's quench, last relaxed in r²SCAN+rVV10 by our DFT code.", "cubic_cell_side_angstrom": 13.993, "positions_angstrom": {"As": [[7.68, 12.47, 0.7], [9.6, 11.4, 4.13], [4.61, 10.08, 10.46], [1.92, 12.35, 5.51], [1.46, 7.58, 9.33], [8.32, 2.54, 5.02], [10.16, 12.54, 0.31], [3.57, 8.51, 5.72], [13.67, 7.37, 6.09], [4.4, 9.76, 0.25], [8.43, 0.01, 7.3], [0.18, 5.08, 11.45], [0.92, 8.52, 13.75], [1.3, 5.16, 3.22], [12.73, 9.7, 6.16], [10.66, 7.68, 4.12]], "Ge": [[9.85, 7.12, 10.37], [2.41, 4.48, 12.33], [6.31, 3.26, 6.33], [10.44, 1.61, 3.02], [5.95, 0.02, 7.39], [5.45, 12.04, 3.78], [0.54, 3.23, 8.91], [3.43, 11.08, 12.43], [10.97, 2.94, 9.0], [12.58, 3.46, 12.54], [3.14, 3.2, 0.48], [8.74, 1.83, 8.94], [5.51, 11.84, 6.25], [6.34, 6.54, 0.61], [4.32, 1.71, 6.47], [7.04, 0.93, 0.75], [13.39, 4.36, 1.89], [8.54, 2.56, 13.41], [3.52, 10.84, 2.34], [12.54, 7.94, 2.56], [3.38, 10.75, 6.71], [7.06, 9.12, 0.4], [0.24, 1.25, 7.18], [12.41, 3.9, 5.67], [7.3, 8.35, 8.67], [1.11, 10.3, 12.05], [11.1, 10.93, 11.63], [0.48, 10.55, 4.64], [2.2, 9.01, 3.74], [4.87, 1.34, 13.5], [12.37, 6.32, 0.67], [8.27, 12.19, 9.1], [3.33, 13.45, 13.12], [7.41, 0.95, 3.34], [5.94, 1.66, 11.1], [1.41, 0.5, 11.73]], "Si": [[11.53, 3.84, 3.39], [13.41, 10.91, 8.12], [7.74, 12.53, 3.08], [9.98, 5.61, 3.11], [0.59, 12.84, 7.39], [13.49, 6.96, 12.67], [7.96, 4.58, 3.82], [3.82, 6.43, 12.03], [3.18, 7.75, 13.85], [3.68, 7.85, 10.19], [0.92, 9.86, 9.63], [1.86, 7.4, 6.99], [2.9, 10.88, 9.05], [0.49, 7.3, 3.82], [0.78, 4.06, 5.23], [11.12, 12.2, 2.51], [9.31, 9.31, 2.97]], "Te": [[5.15, 6.87, 8.4], [12.16, 8.39, 10.93], [3.93, 6.47, 1.85], [9.45, 7.16, 7.77], [6.85, 8.84, 3.14], [11.68, 1.54, 6.58], [7.13, 3.85, 8.8], [1.29, 1.69, 4.75], [12.01, 5.16, 7.96], [6.31, 5.72, 5.32], [4.75, 0.74, 3.88], [13.14, 10.57, 2.22], [10.01, 9.43, 0.52], [7.99, 8.89, 11.13], [8.64, 0.69, 11.32], [2.85, 2.64, 10.41], [6.08, 5.35, 12.22], [0.49, 2.25, 0.47], [2.12, 12.89, 1.45], [2.48, 4.91, 6.93], [13.35, 12.09, 12.67], [7.57, 10.39, 6.98], [6.81, 4.11, 1.65], [12.6, 0.02, 3.34], [12.78, 1.61, 10.49], [9.89, 5.58, 0.58], [11.3, 11.88, 9.08], [10.76, 1.34, 0.35], [10.17, 4.67, 11.25], [2.35, 13.36, 9.21], [5.64, 13.19, 9.91]]}}, "density": {"method": "The volume that VASP's r²SCAN+rVV10 gave after the learned potential's quench.", "known_error": "It was about 4% under the measured density in 32 chalcogenide glasses and films.", "g_per_cm3": 5.0}, "thermal_conductivity": {"method": "Calculated by the harmonic theory of Allen and Feldman, in r²SCAN+rVV10 without spin, by our plane-wave PAW DFT code. That relaxed the cell's atoms again at its volume, to 0.003 eV/Å, and found its force constants by perturbation theory, at 300 eV and Γ. They were interpolated to 4×4×4 wavevectors. The long-ranged forces of the Born charges are left out in this cell, where the filled and empty levels at that k-point, which may be a defect's, lie within 0.5 eV, and the levels there are smeared by 0.05 eV. A mode's diffusivity sums its couplings to the others by the heat flux, and we gave that sum's delta function a Gaussian's standard deviation of 0.44 meV, which is four spacings of the lower half of the modes. The modes have Bose–Einstein statistics, and the structure is frozen at every temperature. Anharmonicity, the long free paths of sound waves, any electrons' heat and a film's interfaces are left out.", "known_error": "It usually reads low, and it failed its check on changes. For about 35 chalcogenide glasses and films at room temperature, it gave a median of about 0.75 of the measured value, and 0.6 to 1.15 for eight in ten. Most bulk selenides read about 0.7, as did Ge₂Sb₂Te₅, the best-measured film, while one laboratory's films and two Te-rich glasses mostly read high. It followed the changes among bulk Ge–Ga–Se glasses, but among like tellurides it did worse than assuming none. Other temperatures are unchecked, and many such glasses soften or crystallise below 600 K.", "at_300_k_w_per_m_k": 0.188, "along_x_y_and_z_at_300_k_w_per_m_k": [0.186, 0.197, 0.182], "by_temperature_w_per_m_k": {"100 K": 0.17, "150 K": 0.18, "200 K": 0.185, "250 K": 0.187, "300 K": 0.188, "400 K": 0.189, "500 K": 0.19, "600 K": 0.19}}, "run_times": ["r²SCAN+rVV10 relaxation, perturbation theory and Allen–Feldman sums in our DFT code (100 atoms): 796 s on 16 vCPUs (AMD EPYC)."]}